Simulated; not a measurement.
{"formula": "LuIrH3", "space_group": "Cmcm", "property": "relaxed structure and formation energy", "method": {"name": "r²SCAN", "program": "dft", "known_error": "On compounds other than oxides and halides in our tests, it missed measured formation enthalpies by 0.06 eV per atom and volumes by 1.6% on average. Its competing phases and elements may have used any of our builds. Put on one zero, their energies agreed within 0.13 meV per atom in nine of ten, but about one magnetic run in fifty ended in another state."}, "notes": ["A learned potential took the relaxation's first steps, and DFT finished it. No distortion of lower symmetry was looked for, except any that an order of spins or orbitals brings, so the crystal may be unstable against one.", "The values with spin–orbit coupling rest on a further run, with no atom moved. All the others leave it out.", "The hull is built from a list of measured and predicted phases of these elements, in the same method. Most of those were relaxed by a learned potential and then loosely by DFT, which in a few left the potential's cell as it was.", "In our tests the cohesive energies of 22 transition metals missed by 0.4 eV per atom on average, and a compound carries its elements' errors in proportion.", "The states at the Fermi level are averaged over about 0.1 eV.", "The formation energy leaves out zero-point energy, which matters with so much hydrogen.", "A label such as H1 counts that element's sites, in the structure's order.", "The formation energy is relative to hcp Lu (ferromagnetic in r²SCAN, unlike the real metal; the moments lower that metal by about 25 meV per Lu atom), fcc Ir and H₂ molecules.", "Our list of phases has no other structure of this formula, so none was compared."], "structure": {"cell": {"a": 3.786, "b": 11.087, "c": 4.558}, "sites": [["Lu", "4c", 0, 0.125, 0.25], ["Ir", "4c", 0, 0.4154, 0.25], ["H", "4c", 0, 0.9141, 0.25], ["H", "8f", 0, 0.31, 0.5071]], "relaxed_in": "r²SCAN", "before_relaxation": {"source": "a calculated one from the Alexandria database", "space_group": "Cmcm", "cell": {"a": 3.804, "b": 11.063, "c": 4.548}, "sites": [["Lu", "4c", 0, 0.1252, 0.25], ["Ir", "4c", 0, 0.415, 0.25], ["H", "4c", 0, 0.9142, 0.25], ["H", "8f", 0, 0.3087, 0.5126]]}}, "values": {"formation_energy_eV_per_atom": -0.699, "energy_above_hull_meV_per_atom": 0, "cohesive_energy_eV_per_atom": 4.39, "band_gap_eV": 0.0, "states_at_fermi_level_per_eV_per_atom": 0.07, "unenhanced_sommerfeld_coefficient_mJ_per_K2_per_mol_of_atoms": 0.17, "density_g_per_cm3": 12.85, "volume_Å3_per_atom": 9.57, "magnetic_order": "none", "formation_energy_with_spin_orbit_eV_per_atom": -0.692, "band_gap_with_spin_orbit_eV": 0.0, "states_at_fermi_level_with_spin_orbit_per_eV_per_atom": 0.08, "dimensions_of_bonding": 3, "is_polar": false, "nearest_neighbours_Å": {"Ir–H": 1.66, "Lu–H": 2.31}, "neighbours": {"Lu": "9 H at 2.31 to 2.36 Å and 7 Ir (6 at 3.00 and 1 at 3.22 Å)", "Ir": "4 H (2 at 1.66 and 2 at 1.89 Å), 2 Ir at 2.95 Å and 7 Lu (6 at 3.00 and 1 at 3.22 Å)", "H1": "2 Ir at 1.89 Å (179° apart) and 3 Lu (2 at 2.32 and 1 at 2.34 Å)", "H2": "1 Ir at 1.66 Å and 3 Lu (2 at 2.31 and 1 at 2.36 Å)"}, "shortest_distances_of_other_pairs_Å": {"Lu–Lu": 3.59}, "lowest_mixture_of_other_formulas": [{"formula": "LuH3", "space_group": "P-3c1", "share_of_atoms": 0.8, "formation_energy_eV_per_atom": -0.685, "structure_is_from": "the Materials Project"}, {"formula": "Ir", "share_of_atoms": 0.2}], "energy_above_that_mixture_meV_per_atom": -151}, "notes_on_the_results": {"notes": ["Through its 9 H, Lu shares edges with 8 Lu and 5 Ir, and corners with 2 Lu and 2 Ir. Through its 4 H, Ir shares edges with 5 Lu, and corners with 2 Lu and 2 Ir (Ir–H–Ir 179°).", "The relaxed crystal is itself among the listed phases, one from Alexandria.", "No lower state came from starting with parallel spins."]}, "run_times": {"relaxation_and_ground_state": ["The learned potential PET-MAD, first guess at the structure, which DFT may not use (10 atoms): 14 s on 4 vCPUs (AMD EPYC).", "r²SCAN single point, 5 runs (10 atoms): from 9 s (320 k-points, light settings) to 23 s (320 k-points, spin-polarised, light settings) on 4 vCPUs (Intel Xeon), summing to 84 s.", "r²SCAN relaxation, 2 runs (10 atoms): 14 s (900 k-points, 6 steps) and 21 s (420 k-points, 7 steps) on 16 vCPUs (Intel Xeon).", "r²SCAN single point with band energies (10 atoms, 480 k-points, bands at 374 k-points): 10 s on 16 vCPUs (Intel Xeon).", "r²SCAN single point with density of states (10 atoms, 300 k-points, 2,400-point k-mesh for the density of states): 6 s on 16 vCPUs (AMD EPYC).", "r²SCAN+SOC single point with density of states (10 atoms, 300 k-points, 2,400-point k-mesh for the density of states): 32 s on 16 vCPUs (Intel Xeon).", "Together these used 29 vCPU-minutes."]}}